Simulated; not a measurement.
{"formula": "YV2Ga4", "space_group": "I4/mmm", "property": "magnetic ordering temperature, exchange couplings and magnons", "method": {"name": "r²SCAN linear response, with a classical Monte Carlo", "program": "The DFT code and UppASD 6.0.2"}, "notes": ["The spins are turned slightly, with all the electrons free to relax, and the energy is mapped on E = −Σ J e·e over pairs of unit vectors, so a positive J favours parallel spins.", "The Curie–Weiss temperature is much rougher than an ordering temperature, and can have the wrong sign where couplings compete.", "A coupling's neighbours are the number of such pairs that an atom of its first site has, on average.", "The remaining notes are on the crystal's structure and ground state.", "r²SCAN can give a metal moments that are too large, or that the real one lacks, and can choose the wrong order."], "caution": "Some of these results are doubtful; see the notes after them.", "values": {"neel_temperature_K": 825, "mean_field_temperature_K": 1150, "curie_weiss_temperature_K": -478, "model_keeps_the_order": true, "magnon_bandwidth_meV": 575, "fastest_magnon_speed_km_per_s": 130, "slowest_magnon_speed_km_per_s": 110, "mean_spins_with_what_they_induce_μB": {"V": 1.65}, "chief_couplings": [{"pair": "V–V", "distance_Å": 2.66, "neighbours": 2, "spins": "opposed", "J_meV": -68.3}, {"pair": "V–V", "distance_Å": 4.68, "neighbours": 4, "spins": "parallel", "J_meV": 12.9}, {"pair": "V–V", "distance_Å": 5.31, "neighbours": 2, "spins": "parallel", "J_meV": 9.5}, {"pair": "V–V", "distance_Å": 5.38, "neighbours": 8, "spins": "opposed", "J_meV": -16.7}, {"pair": "V–V", "distance_Å": 7.08, "neighbours": 8, "spins": "parallel", "J_meV": -4.5}, {"pair": "V–V", "distance_Å": 7.13, "neighbours": 4, "spins": "opposed", "J_meV": 23.2}, {"pair": "V–V", "distance_Å": 7.13, "neighbours": 4, "spins": "opposed", "J_meV": -0.5}, {"pair": "V–V", "distance_Å": 8.48, "neighbours": 8, "spins": "parallel", "J_meV": 8.3}]}, "structure": {"cell": {"a": 6.612, "c": 5.31}, "sites": [["Y", "2a", 0, 0, 0], ["V", "4d", 0, 0.5, 0.25], ["Ga", "8h", 0.3043, 0.3043, 0]], "relaxed_in": "r²SCAN", "starting_structure": "a calculated one, made by putting other elements into a structure from the Materials Project or the Crystallography Open Database and relaxing it with the learned potential PET-OMat"}, "ground_state": {"method": "r²SCAN", "program": "dft", "energy_above_hull_meV_per_atom": 0, "magnetic_order": "antiferromagnetic"}, "notes_on_the_results": {"notes": ["In this calculation it is a metal.", "All of one atom's couplings add up to: V +298 meV. In such a sum each counts as positive where it favours this order. The model fades them out between 12 and 24 Å, and each sum is of the faded ones, though the chief couplings are given whole. In the model, parallel spins lie 211 meV per spin above this order, with the structure held.", "In the model this order is stable against every small turn, so no spiral, canting or other order lies lower.", "Couplings that oppose this order cancel 44% of those that favour it. The Monte Carlo's figure is sensitive to errors in that share.", "The magnons are from linear spin-wave theory without anisotropy. The higher magnons would be broadened by the electrons' spin flips.", "The response is on a k-mesh of 432 points, with a smearing of 0.1 eV.", "A metal's distant couplings converge slowly. In our test on 142 metals of up to 16 atoms, by the force theorem, a k-mesh 1.5 times as fine, with the couplings faded out by 36 Å, changed the mean-field temperature by a median 1%. It changed those stiffnesses and magnon speeds that we would give as values by a median 3%, and one in ten by over 14%, and it reversed the order's stability against small turns in 9 of the metals."]}, "run_times": {"this_property": ["r²SCAN single point (14 atoms, 72 k-points, spin-polarised, light settings): 14 s on 4 vCPUs (AMD EPYC).", "r²SCAN single point with exchange couplings (14 atoms, 432 k-points, spin-polarised): 29 min on 8 vCPUs (Intel Xeon).", "UppASD, classical Heisenberg Monte Carlo temperature scan with the model's ground state and spin waves (4 spins and 2,068 couplings per cell, supercells of some thousands of spins): 7.0 min on 2 vCPUs (Intel Xeon).", "Together these used 4.1 vCPU-hours."]}}